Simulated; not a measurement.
{"formula": "Y3RhSn3Ge2", "space_group": "P-62m", "property": "Bader charges", "method": {"name": "r²SCAN, with Bader's analysis of the density", "program": "our DFT code", "known_error": "In our tests on over 100 crystals, our DFT code's and VASP's mean charges of an element differed by 0.01 e in the median, and by about 0.3 e at most, in perchlorates, where our DFT code's match a calculation with all the electrons."}, "notes": ["A Bader charge is not an oxidation state: in a salt it's usually smaller, and in an alloy it also counts how the atoms share the space.", "Our own script averages the atoms' charges, and gives any maximum of the density on a bond between two like atoms of a non-metal or metalloid to those atoms.", "Electrons between the atoms, as in an electride, count as an atom's unless the density has a maximum there.", "The values leave out spin–orbit coupling."], "structure": {"cell": {"a": 7.472, "c": 4.205}, "sites": [["Y", "3f", 0.4059, 0, 0], ["Rh", "1a", 0, 0, 0], ["Sn", "3g", 0.7578, 0, 0.5], ["Ge", "2d", "1/3", "2/3", 0.5]], "relaxed_in": "r²SCAN", "starting_structure": "a calculated one from the Alexandria database"}, "values": {"mean_charges_e": {"Y": 1.62, "Rh": -1.17, "Sn": -0.29, "Ge": -1.41}, "mean_basin_volumes_Å3": {"Y": 16.8, "Rh": 21.7, "Sn": 25.3, "Ge": 27.7}}, "ground_state": {"method": "r²SCAN", "program": "our DFT code", "energy_above_hull_meV_per_atom": 78, "magnetic_order": "none"}, "run_times": {"this_property": ["Our DFT code, r²SCAN single point with Bader charges (9 atoms, 588 k-points): 34 s on 4 vCPUs (AMD EPYC)."]}}